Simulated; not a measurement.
{"formula": "LiAgPa2S6", "space_group": "R3", "property": "relaxed structure and formation energy", "method": {"name": "r²SCAN", "program": "dft", "known_error": "On compounds of Pa to Cm in our tests, with or without rVV10, it missed over 50 measured formation enthalpies by 0.07 to 0.08 eV per atom and 147 volumes by 2.2% on average. Its competing phases and elements may have used any of our builds. Put on one zero, their energies agreed within 0.13 meV per atom in nine of ten, but about one magnetic run in fifty ended in another state."}, "notes": ["A learned potential took the relaxation's first steps, and DFT finished it. No distortion of lower symmetry was looked for, except any that an order of spins or orbitals brings, so the crystal may be unstable against one.", "The values with spin–orbit coupling rest on a further run, with no atom moved. All the others leave it out. With Pa to Cm we haven't tested the coupling's effect on the formation energy against measurement, and it can differ much between functionals and between programs.", "The hull is built from a list of measured and predicted phases of these elements, in the same method. Most of those were relaxed by a learned potential and then loosely by DFT, which in a few left the potential's cell as it was.", "In our tests the cohesive energies of 22 transition metals missed by 0.4 eV per atom on average, and a compound carries its elements' errors in proportion.", "In our tests the cohesive energies of Th to Cm missed by up to 1 eV per atom.", "A label such as Pa1 counts that element's sites, in the structure's order.", "The formation energy is relative to bcc Li, fcc Ag, tetragonal Pa and orthorhombic S₈.", "Our list of phases has no other structure of this formula, so none was compared.", "Few compounds of Pa have been made, so a missing competing phase is likelier than usual.", "Protactinium has no stable isotope, so this crystal is radioactive.", "r²SCAN puts Cu's and Ag's filled d levels too high, so such a compound's gap is typically 0.6 to 1.1 eV too narrow, and can close.", "With spin–orbit coupling a gap in r²SCAN is usually too narrow, so it needn't be nearer the real one than the gap without."], "structure": {"cell": {"a": 6.601, "c": 18.526}, "sites": [["Li", "3a", 0, 0, 0], ["Ag", "3a", 0, 0, 0.4957], ["Pa", "3a", 0, 0, 0.1883], ["Pa", "3a", 0, 0, 0.6851], ["S", "9b", 0.013, 0.3396, 0.268], ["S", "9b", 0.0307, 0.6844, 0.7652]], "relaxed_in": "r²SCAN", "before_relaxation": {"source": "a calculated one from the Alexandria database", "space_group": "R3", "cell": {"a": 6.612, "c": 18.622}, "sites": [["Li", "3a", 0, 0, 0], ["Ag", "3a", 0, 0, 0.4953], ["Pa", "3a", 0, 0, 0.1863], ["Pa", "3a", 0, 0, 0.6829], ["S", "9b", 0.0132, 0.3383, 0.2666], ["S", "9b", 0.0322, 0.686, 0.7634]]}}, "values": {"formation_energy_eV_per_atom": -1.474, "energy_above_hull_meV_per_atom": 36, "cohesive_energy_eV_per_atom": 4.97, "band_gap_eV": 1.35, "gap_is_direct": false, "least_direct_gap_eV": 1.45, "density_g_per_cm3": 5.48, "volume_Å3_per_atom": 23.3, "magnetic_order": "none", "formation_energy_with_spin_orbit_eV_per_atom": -1.484, "band_gap_with_spin_orbit_eV": 1.16, "least_direct_gap_with_spin_orbit_eV": 1.21, "dimensions_of_bonding": 3, "is_polar": true, "nearest_neighbours_Å": {"Li–S": 2.57, "Ag–S": 2.64, "Pa–S": 2.64}, "neighbours": {"Li": "6 S (3 at 2.57 and 3 at 2.75 Å) [LiS₆ octahedron, angles 81 to 100°]", "Ag": "6 S (3 at 2.64 and 3 at 2.90 Å) [AgS₆ octahedron, angles 79 to 101°]", "Pa1": "6 S at 2.65 Å [PaS₆ octahedron, angles 85 to 92°]", "Pa2": "6 S (3 at 2.64 and 3 at 2.65 Å) [PaS₆ octahedron]", "S1": "1 Li at 2.57 Å, 2 Pa at 2.64 and 2.65 Å and 1 Ag at 2.90 Å", "S2": "1 Ag at 2.64 Å, 2 Pa at 2.65 Å and 1 Li at 2.75 Å"}, "shortest_distances_of_other_pairs_Å": {"Li–Pa": 3.49, "Ag–Pa": 3.51}, "lowest_mixture_of_other_formulas": [{"formula": "AgPaS3", "space_group": "Cmcm", "share_of_atoms": 0.5, "formation_energy_eV_per_atom": -1.292, "structure_is_from": "our own calculations"}, {"formula": "Li3PaS4", "space_group": "P2/c", "share_of_atoms": 0.267, "formation_energy_eV_per_atom": -1.694, "structure_is_from": "Alexandria"}, {"formula": "Pa2S5", "space_group": "C2/c", "share_of_atoms": 0.233, "formation_energy_eV_per_atom": -1.766, "structure_is_from": "Alexandria"}], "energy_above_that_mixture_meV_per_atom": 36}, "notes_on_the_results": {"notes": ["Through its 6 S, Li shares a face with 1 Pa, edges with 3 Pa, and corners with 6 Ag and 3 Pa. Through its 6 S, Ag shares a face with 1 Pa, edges with 3 Pa, and corners with 6 Li and 3 Pa. Through its 6 S, Pa1 shares a face with 1 Li, edges with 3 Ag, and corners with 3 Li and 6 Pa (Pa–S–Pa 134 to 138°). Through its 6 S, Pa2 shares a face with 1 Ag, edges with 3 Li, and corners with 3 Ag and 6 Pa (Pa–S–Pa 134 to 138°).", "No moments survive from a start with parallel spins.", "The band gap is indirect, from a point near k = (0.34, −0.16, 0.13) to Γ. The least direct gap lies at a point near k = (0, 0, 0.2). Here k is in the reciprocal axes of the conventional cell."]}, "run_times": {"relaxation_and_ground_state": ["The learned potential PET-MAD, first guess at the structure, which DFT may not use (10 atoms): 12 s on 4 vCPUs (AMD EPYC).", "r²SCAN single point, 3 runs (10 atoms): from 7 s (3×3×3 k-mesh) to 42 s (196 k-points) on 4 vCPUs (Intel Xeon), summing to 67 s.", "r²SCAN relaxation (10 atoms, 50 k-points, 7 steps): 25 s on 4 vCPUs (Intel Xeon).", "r²SCAN single point with band energies, 3 runs (10 atoms, 50 k-points): from 13 s (bands at 22 k-points) to 29 s (bands at 64 k-points) on 4 vCPUs (Intel Xeon), summing to 60 s.", "r²SCAN+SOC single point with band energies, 2 runs (10 atoms, 3×3×3 k-mesh): 9 s (with a search for the band edges over many further k-points) and 12 s (bands at 10 k-points) on 16 vCPUs (Intel Xeon).", "Together these used 17 vCPU-minutes."]}}